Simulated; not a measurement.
{"material": "amorphous Y₃₈Zn₃₆Si₂₆ oxide", "nominal_atomic_percent": {"O": 59.18, "Si": 10.61, "Y": 15.51, "Zn": 14.69}, "how_its_cells_were_made": "The learned potential PET-MAD-S 1.6 cooled 6 melts of about 102 atoms (starting temperature 3500 to 4200 K) at 78 to 92 K/ps, with its pressure corrected to DFT's, to 45% of their starting temperature, and then to 300 K in a few ps. VASP, in r²SCAN+rVV10 without spin, then relaxed each glass's atoms and volume at 0 K. Springs kept the hot anions from pairing. So fast a quench leaves more disorder than a real glass has, and the composition may really crystallise or unmix.", "cell": "Number 1 of 6. One cell's values scatter about the glass's.", "atoms_in_the_cell": {"O": 61, "Si": 11, "Y": 16, "Zn": 15}, "structure": {"method": "A learned potential's quench, last relaxed in r²SCAN+rVV10 by our DFT code.", "cubic_cell_side_angstrom": 11.117, "positions_angstrom": {"O": [[9.01, 9.79, 9.44], [7.3, 5.84, 7.21], [0.83, 10.8, 10.3], [8.57, 9.06, 6.68], [4.95, 6.82, 6.1], [0.34, 2.33, 0.62], [0.02, 4.64, 10.31], [5.16, 2.18, 3.62], [6.68, 1.56, 5.69], [10.66, 4.41, 1.8], [7.93, 9.94, 4.28], [5.31, 5.51, 1.66], [5.12, 9.61, 10.2], [2.95, 10.72, 6.81], [5.63, 4.2, 5.96], [5.02, 5.3, 8.3], [0.64, 2.97, 6.03], [6.72, 4.74, 10.83], [0.96, 0.55, 5.05], [5.11, 9.04, 2.25], [5.68, 1.02, 1.29], [4.79, 2.95, 10.21], [3.05, 4.94, 3.81], [2.53, 2.66, 8.56], [7.1, 3.51, 1.93], [3.65, 0.07, 2.65], [10.4, 9.57, 4.67], [7.96, 6.11, 1.7], [7.02, 0.37, 9.95], [4.18, 7.3, 10.91], [10.87, 1.77, 8.66], [8.86, 4.24, 4.45], [9.91, 8.21, 1.72], [2.01, 8.03, 6.17], [0.05, 5.72, 4.83], [5.79, 10.2, 7.04], [9.06, 3.36, 10.88], [1.72, 5.67, 8.72], [4.44, 9.8, 4.73], [7.48, 2.93, 8.7], [3.06, 8.63, 8.86], [0.37, 10.73, 1.97], [3.27, 2.35, 1.66], [1.04, 6.55, 2.43], [9.7, 4.18, 7.58], [10.14, 6.93, 7.81], [0.38, 9.86, 7.56], [2.43, 5.05, 0.12], [3.39, 0.71, 9.92], [0.97, 2.69, 3.55], [3.07, 2.25, 5.27], [8.07, 7.04, 9.9], [7.64, 9.56, 0.68], [0.87, 7.26, 10.57], [8.87, 7.38, 4.57], [2.63, 8.66, 3.15], [9.08, 0.74, 6.64], [2.83, 9.43, 0.38], [4.88, 1.58, 7.95], [9.06, 0.48, 0.39], [9.32, 1.25, 3.4]], "Si": [[1.3, 5.73, 10.29], [4.49, 1.52, 2.31], [6.83, 5.01, 1.35], [10.49, 3.66, 0.39], [8.94, 8.91, 5.08], [1.51, 2.06, 5.01], [5.69, 5.61, 6.87], [3.93, 9.63, 3.22], [8.18, 10.56, 10.59], [3.74, 8.75, 10.33], [3.9, 2.07, 9.19]], "Y": [[4.54, 5.17, 10.32], [2.15, 0.43, 0.67], [1.02, 8.47, 1.37], [0.69, 3.75, 8.08], [2.0, 6.73, 4.4], [9.24, 5.82, 6.13], [9.93, 6.24, 2.9], [9.27, 10.24, 2.38], [1.64, 0.35, 8.41], [4.13, 8.72, 6.77], [0.96, 7.83, 8.2], [8.32, 5.01, 9.19], [7.54, 2.6, 3.92], [1.96, 4.23, 2.12], [6.95, 2.41, 10.91], [4.55, 0.68, 5.77]], "Zn": [[4.91, 7.31, 1.61], [5.74, 10.24, 0.81], [6.31, 2.78, 7.21], [4.27, 3.77, 4.64], [8.63, 8.03, 8.41], [7.37, 10.85, 6.1], [10.56, 0.99, 10.4], [11.01, 1.46, 2.44], [9.12, 2.3, 7.8], [10.71, 3.83, 4.59], [10.12, 0.44, 5.04], [5.58, 10.88, 8.79], [9.74, 10.46, 7.77], [8.45, 7.65, 0.49], [1.31, 9.85, 5.77]]}}, "density": {"method": "The volume that VASP's r²SCAN+rVV10 gave after the learned potential's quench.", "known_error": "It was 4% from the measured density (root mean square) in 45 oxide glasses and dense films.", "g_per_cm3": 4.46}, "thermal_conductivity": {"method": "Calculated by the harmonic theory of Allen and Feldman, in r²SCAN+rVV10 without spin, by our plane-wave PAW DFT code. That relaxed the cell's atoms again at its volume, to 0.003 eV/Å, and found its force constants by perturbation theory, at 500 eV and Γ. They were interpolated to 4×4×4 wavevectors, with the long-ranged forces of the Born charges. A mode's diffusivity sums its couplings to the others by the heat flux, and we gave that sum's delta function a Gaussian's standard deviation of 1.1 meV, which is four spacings of the lower half of the modes. The modes have Bose–Einstein statistics, and the structure is frozen at every temperature. Anharmonicity, the long free paths of sound waves, any electrons' heat and a film's interfaces are left out.", "known_error": "It usually reads low, and it failed its check on films. For about 55 bulk oxide glasses at room temperature, it gave a median 0.8 of the measured value, and 0.65 to 1.1 for eight in ten. About a quarter of those were measured as diffusivities, which we multiplied by our own heat capacities. For 19 oxide and nitride films the median was 0.8 too, but that range was 0.5 to 1.6, and it predicted the changes between one laboratory's films no better than assuming none. In–Zn and In–Ga–Zn oxides read 0.45 to 0.75, and no oxide of Hf or Zr could be checked. Other temperatures are nearly unchecked, and the cold values can be much lower still, as Si₃N₄'s was at 100 K.", "at_300_k_w_per_m_k": 0.711, "along_x_y_and_z_at_300_k_w_per_m_k": [0.668, 0.766, 0.7], "by_temperature_w_per_m_k": {"100 K": 0.406, "150 K": 0.532, "200 K": 0.615, "250 K": 0.672, "300 K": 0.711, "400 K": 0.761, "500 K": 0.789, "600 K": 0.807}}, "dielectric_response": {"method": "Perturbation theory in r²SCAN+rVV10 by our DFT code, on a shifted 2×2×2 mesh, with the ions' part from the harmonic modes at Γ. One soft mode can dominate that part in a cell.", "known_error": "These weren't themselves checked against measurements. In 356 oxide cells both constants were a median 2% above those of a method in VASP, whose static constant erred by about 25% against measured oxides. That one was 1.6 to 1.8 times too high for five of nine films with much La or Zr, and only 0.4 to 0.6 of the four highest measured constants, those of Nb₂O₅, SrTa₂O₆, LaLuO₃ and a bismuth borate.", "electronic_dielectric_constant": 3.31, "static_dielectric_constant": 10.9, "mean_born_charges_e": {"O": -2.03, "Si": 3.17, "Y": 3.69, "Zn": 2.01}}, "run_times": ["r²SCAN+rVV10 relaxation, perturbation theory with a field and Allen–Feldman sums in our DFT code (103 atoms): 612 s on 16 vCPUs (AMD EPYC)."]}